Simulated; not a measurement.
{"formula": "BaLa3(BO3)4", "space_group": "R32", "property": "Bader charges", "method": {"name": "r²SCAN, with Bader's analysis of the density", "program": "our DFT code", "known_error": "In our tests on over 100 crystals, our DFT code's and VASP's mean charges of an element differed by 0.01 e in the median, and by about 0.3 e at most, in perchlorates, where our DFT code's match a calculation with all the electrons."}, "notes": ["Sites are numbered by element in the order of the structure's list, and are given only where an element's atoms differ by 0.05 e or more.", "A Bader charge is not an oxidation state: in a salt it's usually smaller, and in an alloy it also counts how the atoms share the space.", "Our own script averages the atoms' charges, and gives any maximum of the density on a bond between two like atoms of a non-metal or metalloid to those atoms.", "Electrons between the atoms, as in an electride, count as an atom's unless the density has a maximum there.", "The remaining notes are on the crystal's structure and ground state.", "Without a U, r²SCAN can turn an insulating oxide or halide with moments into a metal.", "r²SCAN can give a metal moments that are too large, or that the real one lacks, and can choose the wrong order."], "caution": "The crystal's structure or ground state is in some doubt; see the notes after the results.", "values": {"mean_charges_e": {"Ba": 1.67, "La": 2.27, "B": 2.41, "O": -1.51}, "charges_of_unlike_sites_e": {"O1": -1.5, "O2": -1.55, "O3": -1.5}, "mean_basin_volumes_Å3": {"Ba": 25.1, "La": 19.6, "B": 1.7, "O": 17.6}}, "structure": {"cell": {"a": 10.576, "c": 9.335}, "sites": [["Ba", "3a", 0, 0, 0], ["La", "9d", 0.5307, 0, 0], ["B", "3b", 0, 0, 0.5], ["B", "9e", 0.4672, 0, 0.5], ["O", "9e", 0.5976, 0, 0.5], ["O", "9e", 0.8695, 0, 0.5], ["O", "18f", 0.0058, 0.2039, 0.8199]], "relaxed_in": "r²SCAN", "starting_structure": "a calculated one from the Alexandria database"}, "ground_state": {"method": "r²SCAN", "program": "our DFT code", "energy_above_hull_meV_per_atom": 106, "magnetic_order": "ferromagnetic", "kind_of_order_is_decided_in_this_method": false}, "notes_on_the_results": {"notes": ["The remaining notes are on the crystal's structure and ground state.", "The magnetic order is undecided, since a rougher run with opposed spins, which are slight within the atomic spheres, ended near or below parallel spins and wasn't followed up.", "The ground state's Fermi level lies about 0.2 eV below a gap of about 4.7 eV, with 1 hole between them for every 20 atoms. A functional without exact exchange, or a high symmetry, can spread out a carrier that the real crystal traps."]}, "run_times": {"this_property": ["Our DFT code, r²SCAN single point with Bader charges (20 atoms, 325 k-points, spin-polarised): 75 s on 16 vCPUs (AMD EPYC)."]}}